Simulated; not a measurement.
{"formula": "Ca", "space_group": "Fm-3m", "property": "the elastic constants, and the bulk, shear and Young's moduli", "method": {"name": "small strains, starting from the crystal as relaxed in revPBE+D3", "program": "our DFT code", "run_in": "revPBE+D3", "as_run": ["Our DFT code strained the relaxed crystal, in revPBE+D3."], "in_general": "The cell is strained slightly along each independent direction, its atoms are relaxed, and the elastic constants are read from the stresses, in the ground state's own method and magnetic order. The moduli are Hill's means for a dense polycrystal at 0 K. They say how a perfect crystal gives at first, and nothing of when it yields or breaks. Our DFT code, VASP or ABINIT gives the forces and stresses, and our own scripts fit the constants to them. Outside our DFT code they also relax the atoms, and they correct VASP's stress for its cutoff."}, "notes": ["Our DFT code strained the relaxed crystal, in revPBE+D3."], "caution": "Some of these results are doubtful; see the notes after them.", "values": {"bulk_modulus_in_GPa": 18, "shear_modulus_in_GPa": 8, "Young's_modulus_in_GPa": 21}, "structure": {"cell": {"a": 5.438}, "sites": [["Ca", "4a", 0, 0, 0]], "relaxed_in": "revPBE+D3", "starting_structure": "a measured one from the Crystallography Open Database"}, "notes_on_the_results": {"notes": ["Elastic constants in GPa (atoms relaxed under strains of about 2%): C₁₁ = 22.5, C₁₂ = 15.0, C₄₄ = 13.9.", "A polycrystal, by Hill's mean: bulk modulus 17.5 GPa, shear modulus 8.2 GPa, Young's modulus 21.4 GPa, Poisson's ratio 0.30. The crystal is so anisotropic that the mean is only a rough guide, since Reuss's and Voigt's bounds put the shear modulus between 6.6 and 9.8 GPa."]}, "run_times": {"this_calculation": ["Our DFT code, revPBE+D3 relaxation in a fixed cell for the elastic constants, 2 runs (1 atom, 21×21×21 k-mesh, 1 step): 4 s each on 4 vCPUs (AMD EPYC)."]}}